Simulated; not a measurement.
{"material": "amorphous Hf₀.₆Ti₀.₄O₂ on 4H-SiC", "family": "amorphous insulators on GaN and silicon carbide", "design": {"channel": "4H-SiC", "host": "Hf", "guest": "Ti", "share": 0.4, "nitrogen": 0}, "what": "one periodic stack of amorphous Hf₀.₆Ti₀.₄O₂ and 4H-SiC(0001), with two interfaces", "formula": "Hf18Ti12C120H24O72Si120", "method": "Quenched from the melt with the learned potential PET-MAD, and partly relaxed in r²SCAN with the channel's inner planes held. The barriers use this stack's line-up, HSE06 edges for the channel, and dielectric-dependent PBE0 edges for the vibrating glass. The channel is two mirrored halves, whose backs are capped with hydrogen and face each other across a gap.", "check_against_measurements": {"summary": "Barriers for holes were compared with 18 photoemission values from three groups, mostly of simple oxides on GaN. A change of insulator within one group's values was 0.63 eV off, against 1.03 eV for predicting no change, but among the metal oxides alone it was hardly better than predicting no change. Barriers for electrons failed the same check (1.6 eV off, no better than no change), and oxynitrides, the interface's own dipole and the other properties are unchecked.", "properties": {"barrier for holes": {"bar": "missed, with an error in a change of 0.63 eV, where 0.5 was allowed and predicting no change gives 1.03", "least_change_taken_as_resolved": "0.65 eV"}}, "failed": {"barrier for electrons": "an error in a change of 1.63 eV, against a bar of 0.50 and 1.60 for predicting no change"}}, "known_limit": "Against 12 measured cases on GaN and SiC, ten of this method's conduction edges were within about 0.8 eV, as often high as low. MgO's was about 3 eV too low, and that of an oxide of Al and Ti 1.5 eV too high. So a change in the barrier for electrons between insulators was no better than predicting none.", "caveats": ["By our own rule, a cell is partly crystallised if its cations' strongest Bragg peak is over half a perfect crystal's. Glassy ones have 0.15 to 0.4 of it, and some lie between.", "The hybrid's gaps of these glasses can miss those of real films by about 2 eV either way. Silica's is 9.9 eV against a measured 8.9 (Afanas'ev and Stesmans, 2000), and MgO's barriers on GaN are 2.3 eV for holes and 0.1 for electrons, against a measured 1.2 and 2.8 (Supardan and colleagues, 2019)."], "against_photoemission": "This very pair wasn't compared. In the check's HfO₂ on 4H-SiC, the insulator's conduction edge over the channel's valence edge is 0.23 eV above one group's measured value, and the barrier for holes is 0.57 eV above one group's measured value. This design may miss by another amount.", "quench_ps": 13.8, "partly_crystallised": false, "strongest_bragg_peak_of_the_cations": 0.47, "barriers_ev": {"electrons": 0.304, "holes": 1.892}, "r2scan_gap_at_one_k_point_ev": 1.726, "largest_force_left_ev_angstrom": 0.068, "structure_from_learned_potential": {"lattice_angstrom": [[9.228, 5.328, 0.0], [-9.228, 5.328, 0.0], [0.0, 0.0, 43.4]], "sites_fractional": [["Si", 0.9993, 0.5025, 0.6304], ["Si", 0.1699, 0.8366, 0.6318], ["Si", 0.9995, 0.0002, 0.6312], ["Si", 0.1659, 0.3399, 0.6328], ["Si", 0.3326, 0.669, 0.6323], ["Si", 0.3334, 0.1705, 0.631], ["Si", 0.4999, 0.4995, 0.6318], ["Si", 0.6674, 0.8359, 0.6305], ["Si", 0.5016, 0.001, 0.6306], ["Si", 0.6667, 0.3332, 0.6308], ["Si", 0.8305, 0.6658, 0.6314], ["Si", 0.8335, 0.168, 0.6296], ["C", 0.1674, 0.6692, 0.617], ["C", 0.3352, 0.0029, 0.6169], ["C", 0.1648, 0.1704, 0.6179], ["C", 0.3342, 0.5027, 0.618], ["C", 0.4992, 0.8332, 0.6169], ["C", 0.5004, 0.3345, 0.6166], ["C", 0.6656, 0.6678, 0.617], ["C", 0.8346, 0.0011, 0.6163], ["C", 0.6664, 0.1672, 0.6163], ["C", 0.8327, 0.5014, 0.6168], ["C", 0.0002, 0.833, 0.6176], ["C", 0.9998, 0.3357, 0.6167], ["Si", 0.1669, 0.6673, 0.5735], ["Si", 0.3337, 0.0005, 0.5734], ["Si", 0.1661, 0.1677, 0.5738], ["Si", 0.3335, 0.5005, 0.574], ["Si", 0.4994, 0.8328, 0.5734], ["Si", 0.4999, 0.3335, 0.5733], ["Si", 0.6663, 0.6667, 0.5735], ["Si", 0.8338, 0.0001, 0.573], ["Si", 0.6662, 0.1667, 0.573], ["Si", 0.8332, 0.5004, 0.5733], ["Si", 0.0, 0.833, 0.5737], ["Si", 0.0003, 0.3337, 0.5733], ["C", 0.1667, 0.5, 0.559], ["C", 0.3333, 0.8333, 0.559], ["C", 0.1667, 1.0, 0.559], ["C", 0.3333, 0.3333, 0.559], ["C", 0.5, 0.6667, 0.559], ["C", 0.5, 0.1667, 0.559], ["C", 0.6667, 0.5, 0.559], ["C", 0.8333, 0.8333, 0.559], ["C", 0.6667, 1.0, 0.559], ["C", 0.8333, 0.3333, 0.559], ["C", 0.0, 0.6667, 0.559], ["C", 0.0, 0.1667, 0.559], ["Si", 0.1667, 0.5, 0.5154], ["Si", 0.3333, 0.8333, 0.5154], ["Si", 0.1667, 1.0, 0.5154], ["Si", 0.3333, 0.3333, 0.5154], ["Si", 0.5, 0.6667, 0.5154], ["Si", 0.5, 0.1667, 0.5154], ["Si", 0.6667, 0.5, 0.5154], ["Si", 0.8333, 0.8333, 0.5154], ["Si", 0.6667, 1.0, 0.5154], ["Si", 0.8333, 0.3333, 0.5154], ["Si", 0.0, 0.6667, 0.5154], ["Si", 0.0, 0.1667, 0.5154], ["C", 0.1667, 0.6667, 0.5009], ["C", 0.3333, 0.0, 0.5009], ["C", 0.1667, 0.1667, 0.5009], ["C", 0.3333, 0.5, 0.5009], ["C", 0.5, 0.8333, 0.5009], ["C", 0.5, 0.3333, 0.5009], ["C", 0.6667, 0.6667, 0.5009], ["C", 0.8333, 0.0, 0.5009], ["C", 0.6667, 0.1667, 0.5009], ["C", 0.8333, 0.5, 0.5009], ["C", 0.0, 0.8333, 0.5009], ["C", 0.0, 0.3333, 0.5009], ["Si", 0.1667, 0.6667, 0.4574], ["Si", 0.3333, 0.0, 0.4574], ["Si", 0.1667, 0.1667, 0.4574], ["Si", 0.3333, 0.5, 0.4574], ["Si", 0.5, 0.8333, 0.4574], ["Si", 0.5, 0.3333, 0.4574], ["Si", 0.6667, 0.6667, 0.4574], ["Si", 0.8333, 0.0, 0.4574], ["Si", 0.6667, 0.1667, 0.4574], ["Si", 0.8333, 0.5, 0.4574], ["Si", 0.0, 0.8333, 0.4574], ["Si", 0.0, 0.3333, 0.4574], ["C", 1.0, 0.5, 0.443], ["C", 0.1667, 0.8333, 0.443], ["C", 0.0, 0.0, 0.443], ["C", 0.1667, 0.3333, 0.443], ["C", 0.3333, 0.6667, 0.443], ["C", 0.3333, 0.1667, 0.443], ["C", 0.5, 0.5, 0.443], ["C", 0.6667, 0.8333, 0.443], ["C", 0.5, 1.0, 0.443], ["C", 0.6667, 0.3333, 0.443], ["C", 0.8333, 0.6667, 0.443], ["C", 0.8333, 0.1667, 0.443], ["Si", 1.0, 0.5, 0.3994], ["Si", 0.1667, 0.8333, 0.3994], ["Si", 0.0, 0.0, 0.3994], ["Si", 0.1667, 0.3333, 0.3994], ["Si", 0.3333, 0.6667, 0.3994], ["Si", 0.3333, 0.1667, 0.3994], ["Si", 0.5, 0.5, 0.3994], ["Si", 0.6667, 0.8333, 0.3994], ["Si", 0.5, 1.0, 0.3994], ["Si", 0.6667, 0.3333, 0.3994], ["Si", 0.8333, 0.6667, 0.3994], ["Si", 0.8333, 0.1667, 0.3994], ["C", 0.1667, 0.6667, 0.3848], ["C", 0.3333, 0.0, 0.3848], ["C", 0.1667, 0.1667, 0.3848], ["C", 0.3333, 0.5, 0.3848], ["C", 0.5, 0.8333, 0.3848], ["C", 0.5, 0.3333, 0.3848], ["C", 0.6667, 0.6667, 0.3848], ["C", 0.8333, 0.0, 0.3848], ["C", 0.6667, 0.1667, 0.3848], ["C", 0.8333, 0.5, 0.3848], ["C", 0.0, 0.8333, 0.3848], ["C", 0.0, 0.3333, 0.3848], ["H", 0.1667, 0.6667, 0.3602], ["H", 0.3333, 0.0, 0.3602], ["H", 0.1667, 0.1667, 0.3602], ["H", 0.3333, 0.5, 0.3602], ["H", 0.5, 0.8333, 0.3602], ["H", 0.5, 0.3333, 0.3602], ["H", 0.6667, 0.6667, 0.3602], ["H", 0.8333, 0.0, 0.3602], ["H", 0.6667, 0.1667, 0.3602], ["H", 0.8333, 0.5, 0.3602], ["H", 0.0, 0.8333, 0.3602], ["H", 0.0, 0.3333, 0.3602], ["Si", 0.0058, 0.5048, 0.9979], ["Si", 0.166, 0.8398, 0.9999], ["Si", 0.9987, 0.0021, 0.0006], ["Si", 0.1632, 0.3353, 0.0001], ["Si", 0.3361, 0.6726, 0.0001], ["Si", 0.3317, 0.1709, 0.9996], ["Si", 0.5022, 0.5035, 0.9996], ["Si", 0.6662, 0.8374, 0.0008], ["Si", 0.4995, 0.003, 0.9986], ["Si", 0.6655, 0.3318, 0.998], ["Si", 0.8326, 0.67, 0.9995], ["Si", 0.8316, 0.1686, 0.0005], ["C", 0.1686, 0.6725, 0.0138], ["C", 0.3345, 0.005, 0.0139], ["C", 0.1658, 0.1699, 0.0146], ["C", 0.3332, 0.5022, 0.0135], ["C", 0.4999, 0.838, 0.0145], ["C", 0.5005, 0.3358, 0.0134], ["C", 0.6656, 0.669, 0.0149], ["C", 0.8335, 0.0026, 0.0149], ["C", 0.6648, 0.1675, 0.0141], ["C", 0.8342, 0.5009, 0.012], ["C", 0.9989, 0.8357, 0.0147], ["C", 0.9989, 0.3365, 0.0146], ["Si", 0.1668, 0.6677, 0.0576], ["Si", 0.3338, 0.0009, 0.0577], ["Si", 0.1665, 0.1672, 0.0581], ["Si", 0.3334, 0.5004, 0.0577], ["Si", 0.4998, 0.8344, 0.058], ["Si", 0.5003, 0.3337, 0.0575], ["Si", 0.6664, 0.6669, 0.058], ["Si", 0.8335, 0.0004, 0.0582], ["Si", 0.666, 0.1668, 0.0577], ["Si", 0.8335, 0.4997, 0.0568], ["Si", 0.9997, 0.8336, 0.058], ["Si", 0.9997, 0.3341, 0.0579], ["C", 0.1667, 0.5, 0.0724], ["C", 0.3333, 0.8333, 0.0724], ["C", 0.1667, 1.0, 0.0724], ["C", 0.3333, 0.3333, 0.0724], ["C", 0.5, 0.6667, 0.0724], ["C", 0.5, 0.1667, 0.0724], ["C", 0.6667, 0.5, 0.0724], ["C", 0.8333, 0.8333, 0.0724], ["C", 0.6667, 1.0, 0.0724], ["C", 0.8333, 0.3333, 0.0724], ["C", 0.0, 0.6667, 0.0724], ["C", 0.0, 0.1667, 0.0724], ["Si", 0.1667, 0.5, 0.116], ["Si", 0.3333, 0.8333, 0.116], ["Si", 0.1667, 1.0, 0.116], ["Si", 0.3333, 0.3333, 0.116], ["Si", 0.5, 0.6667, 0.116], ["Si", 0.5, 0.1667, 0.116], ["Si", 0.6667, 0.5, 0.116], ["Si", 0.8333, 0.8333, 0.116], ["Si", 0.6667, 1.0, 0.116], ["Si", 0.8333, 0.3333, 0.116], ["Si", 0.0, 0.6667, 0.116], ["Si", 0.0, 0.1667, 0.116], ["C", 0.1667, 0.6667, 0.1306], ["C", 0.3333, 0.0, 0.1306], ["C", 0.1667, 0.1667, 0.1306], ["C", 0.3333, 0.5, 0.1306], ["C", 0.5, 0.8333, 0.1306], ["C", 0.5, 0.3333, 0.1306], ["C", 0.6667, 0.6667, 0.1306], ["C", 0.8333, 0.0, 0.1306], ["C", 0.6667, 0.1667, 0.1306], ["C", 0.8333, 0.5, 0.1306], ["C", 0.0, 0.8333, 0.1306], ["C", 0.0, 0.3333, 0.1306], ["Si", 0.1667, 0.6667, 0.1741], ["Si", 0.3333, 0.0, 0.1741], ["Si", 0.1667, 0.1667, 0.1741], ["Si", 0.3333, 0.5, 0.1741], ["Si", 0.5, 0.8333, 0.1741], ["Si", 0.5, 0.3333, 0.1741], ["Si", 0.6667, 0.6667, 0.1741], ["Si", 0.8333, 0.0, 0.1741], ["Si", 0.6667, 0.1667, 0.1741], ["Si", 0.8333, 0.5, 0.1741], ["Si", 0.0, 0.8333, 0.1741], ["Si", 0.0, 0.3333, 0.1741], ["C", 1.0, 0.5, 0.1884], ["C", 0.1667, 0.8333, 0.1884], ["C", 0.0, 0.0, 0.1884], ["C", 0.1667, 0.3333, 0.1884], ["C", 0.3333, 0.6667, 0.1884], ["C", 0.3333, 0.1667, 0.1884], ["C", 0.5, 0.5, 0.1884], ["C", 0.6667, 0.8333, 0.1884], ["C", 0.5, 1.0, 0.1884], ["C", 0.6667, 0.3333, 0.1884], ["C", 0.8333, 0.6667, 0.1884], ["C", 0.8333, 0.1667, 0.1884], ["Si", 1.0, 0.5, 0.2321], ["Si", 0.1667, 0.8333, 0.2321], ["Si", 0.0, 0.0, 0.2321], ["Si", 0.1667, 0.3333, 0.2321], ["Si", 0.3333, 0.6667, 0.2321], ["Si", 0.3333, 0.1667, 0.2321], ["Si", 0.5, 0.5, 0.2321], ["Si", 0.6667, 0.8333, 0.2321], ["Si", 0.5, 1.0, 0.2321], ["Si", 0.6667, 0.3333, 0.2321], ["Si", 0.8333, 0.6667, 0.2321], ["Si", 0.8333, 0.1667, 0.2321], ["C", 0.1667, 0.6667, 0.2466], ["C", 0.3333, 0.0, 0.2466], ["C", 0.1667, 0.1667, 0.2466], ["C", 0.3333, 0.5, 0.2466], ["C", 0.5, 0.8333, 0.2466], ["C", 0.5, 0.3333, 0.2466], ["C", 0.6667, 0.6667, 0.2466], ["C", 0.8333, 0.0, 0.2466], ["C", 0.6667, 0.1667, 0.2466], ["C", 0.8333, 0.5, 0.2466], ["C", 0.0, 0.8333, 0.2466], ["C", 0.0, 0.3333, 0.2466], ["H", 0.1667, 0.6667, 0.2712], ["H", 0.3333, 0.0, 0.2712], ["H", 0.1667, 0.1667, 0.2712], ["H", 0.3333, 0.5, 0.2712], ["H", 0.5, 0.8333, 0.2712], ["H", 0.5, 0.3333, 0.2712], ["H", 0.6667, 0.6667, 0.2712], ["H", 0.8333, 0.0, 0.2712], ["H", 0.6667, 0.1667, 0.2712], ["H", 0.8333, 0.5, 0.2712], ["H", 0.0, 0.8333, 0.2712], ["H", 0.0, 0.3333, 0.2712], ["O", 0.2643, 0.71, 0.9073], ["Ti", 0.1292, 0.4948, 0.6943], ["O", 0.5734, 0.5956, 0.7904], ["O", 0.1647, 0.8667, 0.9625], ["O", 0.3208, 0.1691, 0.6683], ["O", 0.8435, 0.0411, 0.9013], ["Hf", 0.5864, 0.3107, 0.8266], ["Hf", 0.8488, 0.3464, 0.7526], ["O", 0.5117, 0.9898, 0.6688], ["O", 0.553, 0.8386, 0.79], ["O", 0.5071, 0.49, 0.6694], ["O", 0.8547, 0.5272, 0.7347], ["O", 0.2069, 0.1168, 0.7379], ["O", 0.3535, 0.6262, 0.8221], ["O", 0.7104, 0.1709, 0.727], ["O", 0.3205, 0.4359, 0.9135], ["O", 0.7885, 0.9753, 0.7203], ["Ti", 0.5806, 0.1723, 0.928], ["O", 0.8626, 0.2429, 0.8475], ["Hf", 0.404, 0.1388, 0.7549], ["O", 0.5145, 0.5084, 0.9612], ["Hf", 0.0335, 0.9621, 0.7669], ["O", 0.7541, 0.4485, 0.8537], ["O", 0.9973, 0.9842, 0.6695], ["O", 0.9982, 0.859, 0.7221], ["O", 0.0547, 0.5392, 0.7824], ["O", 0.4972, 0.0, 0.9601], ["Hf", 0.6785, 0.9924, 0.7605], ["O", 0.1114, 0.1204, 0.912], ["O", 0.8246, 0.6811, 0.9626], ["O", 0.1879, 0.8534, 0.6696], ["O", 0.6183, 0.5226, 0.9054], ["Hf", 0.1887, 0.5173, 0.9318], ["O", 0.1425, 0.3471, 0.82], ["O", 0.8621, 0.9979, 0.8452], ["O", 0.821, 0.1576, 0.6672], ["O", 0.1648, 0.1169, 0.8519], ["Hf", 0.8166, 0.8213, 0.6983], ["O", 0.162, 0.3683, 0.6702], ["O", 0.9672, 0.7784, 0.8553], ["O", 0.0187, 0.3875, 0.7261], ["Hf", 0.1829, 0.017, 0.6966], ["Ti", 0.4489, 0.3873, 0.9243], ["O", 0.0215, 0.3601, 0.9067], ["Ti", 0.3589, 0.8399, 0.7001], ["Hf", 0.6365, 0.4615, 0.697], ["O", 0.5716, 0.8799, 0.8461], ["Hf", 0.7099, 0.06, 0.8712], ["O", 0.1516, 0.3353, 0.962], ["O", 0.5202, 0.8834, 0.7213], ["O", 0.0387, 0.5142, 0.9611], ["O", 0.5086, 0.043, 0.7753], ["Ti", 0.1685, 0.0129, 0.9388], ["O", 0.3191, 0.1718, 0.9612], ["Hf", 0.9771, 0.1789, 0.9329], ["O", 0.1116, 0.1302, 0.7948], ["O", 0.3457, 0.9943, 0.7168], ["O", 0.7355, 0.2477, 0.8987], ["O", 0.7075, 0.3907, 0.7864], ["O", 0.3904, 0.2061, 0.7972], ["O", 0.5354, 0.9949, 0.9035], ["O", 0.2589, 0.8275, 0.8377], ["O", 0.6856, 0.6451, 0.7241], ["O", 0.8114, 0.6588, 0.6695], ["O", 0.3453, 0.6768, 0.962], ["O", 0.4447, 0.3636, 0.8431], ["O", 0.8354, 0.7876, 0.9017], ["Hf", 0.0617, 0.6936, 0.7546], ["O", 0.9043, 0.733, 0.7762], ["O", 0.5608, 0.1203, 0.8397], ["O", 0.4586, 0.2191, 0.9107], ["O", 0.819, 0.1913, 0.7834], ["O", 0.0078, 0.014, 0.9623], ["Ti", 0.2679, 0.2496, 0.8252], ["O", 0.6807, 0.8522, 0.6683], ["Hf", 0.9412, 0.1476, 0.8134], ["Ti", 0.6863, 0.0399, 0.6945], ["O", 0.3198, 0.6739, 0.6705], ["O", 0.9403, 0.5782, 0.895], ["O", 0.185, 0.8934, 0.7708], ["O", 0.5379, 0.3357, 0.7338], ["O", 0.149, 0.9147, 0.9012], ["Ti", 0.8928, 0.4025, 0.8782], ["O", 0.648, 0.3069, 0.9604], ["O", 0.8494, 0.9732, 0.7787], ["O", 0.0047, 0.5058, 0.6683], ["O", 0.6707, 0.6708, 0.8474], ["Ti", 0.4548, 0.8287, 0.928], ["O", 0.0717, 0.5387, 0.8522], ["O", 0.6703, 0.338, 0.6683], ["O", 0.5422, 0.7484, 0.9111], ["Hf", 0.4498, 0.9289, 0.8183], ["Ti", 0.5525, 0.704, 0.8209], ["Hf", 0.1321, 0.7484, 0.8754], ["O", 0.6602, 0.8382, 0.9634], ["Hf", 0.9894, 0.9706, 0.8779], ["O", 0.1947, 0.6851, 0.7206], ["Ti", 0.7839, 0.6319, 0.8716], ["Hf", 0.7106, 0.5662, 0.7664], ["O", 0.8308, 0.1639, 0.9631], ["Ti", 0.159, 0.526, 0.8184], ["Hf", 0.6872, 0.7021, 0.9347]]}, "structure_after_r2scan": {"lattice_angstrom": [[9.228, 5.328, 0.0], [-9.228, 5.328, 0.0], [0.0, 0.0, 43.4]], "sites_fractional": [["Si", 0.998, 0.4995, 0.6309], ["Si", 0.1683, 0.8332, 0.6321], ["Si", 0.999, 0.9972, 0.6315], ["Si", 0.1644, 0.3365, 0.6331], ["Si", 0.3308, 0.6654, 0.6321], ["Si", 0.3329, 0.168, 0.6315], ["Si", 0.497, 0.497, 0.6316], ["Si", 0.6667, 0.8328, 0.6304], ["Si", 0.5001, 0.9973, 0.6308], ["Si", 0.666, 0.3311, 0.6309], ["Si", 0.8287, 0.6617, 0.6311], ["Si", 0.832, 0.1648, 0.6302], ["C", 0.1657, 0.6663, 0.6172], ["C", 0.334, 0.0005, 0.6174], ["C", 0.1644, 0.1678, 0.6182], ["C", 0.332, 0.4996, 0.6178], ["C", 0.4984, 0.8303, 0.617], ["C", 0.4993, 0.3324, 0.6168], ["C", 0.6641, 0.6648, 0.617], ["C", 0.8342, 0.999, 0.6165], ["C", 0.6651, 0.1647, 0.6167], ["C", 0.8321, 0.4985, 0.6168], ["C", 0.9988, 0.83, 0.6177], ["C", 0.9982, 0.3327, 0.6171], ["Si", 0.1665, 0.6668, 0.5736], ["Si", 0.3337, 0.0001, 0.5737], ["Si", 0.166, 0.1673, 0.574], ["Si", 0.333, 0.4999, 0.5739], ["Si", 0.4993, 0.8322, 0.5734], ["Si", 0.4997, 0.333, 0.5735], ["Si", 0.6659, 0.6662, 0.5734], ["Si", 0.8339, 0.9998, 0.5732], ["Si", 0.666, 0.1663, 0.5732], ["Si", 0.8333, 0.4999, 0.5733], ["Si", 0.9998, 0.8324, 0.5738], ["Si", 0.9999, 0.3331, 0.5735], ["C", 0.1667, 0.5, 0.559], ["C", 0.3333, 0.8333, 0.559], ["C", 0.1667, 1.0, 0.559], ["C", 0.3333, 0.3333, 0.559], ["C", 0.5, 0.6667, 0.559], ["C", 0.5, 0.1667, 0.559], ["C", 0.6667, 0.5, 0.559], ["C", 0.8333, 0.8333, 0.559], ["C", 0.6667, 1.0, 0.559], ["C", 0.8333, 0.3333, 0.559], ["C", 0.0, 0.6667, 0.559], ["C", 0.0, 0.1667, 0.559], ["Si", 0.1667, 0.5, 0.5154], ["Si", 0.3333, 0.8333, 0.5154], ["Si", 0.1667, 1.0, 0.5154], ["Si", 0.3333, 0.3333, 0.5154], ["Si", 0.5, 0.6667, 0.5154], ["Si", 0.5, 0.1667, 0.5154], ["Si", 0.6667, 0.5, 0.5154], ["Si", 0.8333, 0.8333, 0.5154], ["Si", 0.6667, 1.0, 0.5154], ["Si", 0.8333, 0.3333, 0.5154], ["Si", 0.0, 0.6667, 0.5154], ["Si", 0.0, 0.1667, 0.5154], ["C", 0.1667, 0.6667, 0.5009], ["C", 0.3333, 0.0, 0.5009], ["C", 0.1667, 0.1667, 0.5009], ["C", 0.3333, 0.5, 0.5009], ["C", 0.5, 0.8333, 0.5009], ["C", 0.5, 0.3333, 0.5009], ["C", 0.6667, 0.6667, 0.5009], ["C", 0.8333, 0.0, 0.5009], ["C", 0.6667, 0.1667, 0.5009], ["C", 0.8333, 0.5, 0.5009], ["C", 0.0, 0.8333, 0.5009], ["C", 0.0, 0.3333, 0.5009], ["Si", 0.1667, 0.6667, 0.4574], ["Si", 0.3333, 0.0, 0.4574], ["Si", 0.1667, 0.1667, 0.4574], ["Si", 0.3333, 0.5, 0.4574], ["Si", 0.5, 0.8333, 0.4574], ["Si", 0.5, 0.3333, 0.4574], ["Si", 0.6667, 0.6667, 0.4574], ["Si", 0.8333, 0.0, 0.4574], ["Si", 0.6667, 0.1667, 0.4574], ["Si", 0.8333, 0.5, 0.4574], ["Si", 0.0, 0.8333, 0.4574], ["Si", 0.0, 0.3333, 0.4574], ["C", 1.0, 0.5, 0.443], ["C", 0.1667, 0.8333, 0.443], ["C", 0.0, 0.0, 0.443], ["C", 0.1667, 0.3333, 0.443], ["C", 0.3333, 0.6667, 0.443], ["C", 0.3333, 0.1667, 0.443], ["C", 0.5, 0.5, 0.443], ["C", 0.6667, 0.8333, 0.443], ["C", 0.5, 1.0, 0.443], ["C", 0.6667, 0.3333, 0.443], ["C", 0.8333, 0.6667, 0.443], ["C", 0.8333, 0.1667, 0.443], ["Si", 1.0, 0.5, 0.3994], ["Si", 0.1667, 0.8333, 0.3994], ["Si", 0.0, 0.0, 0.3994], ["Si", 0.1667, 0.3333, 0.3994], ["Si", 0.3333, 0.6667, 0.3994], ["Si", 0.3333, 0.1667, 0.3994], ["Si", 0.5, 0.5, 0.3994], ["Si", 0.6667, 0.8333, 0.3994], ["Si", 0.5, 1.0, 0.3994], ["Si", 0.6667, 0.3333, 0.3994], ["Si", 0.8333, 0.6667, 0.3994], ["Si", 0.8333, 0.1667, 0.3994], ["C", 0.1667, 0.6667, 0.3848], ["C", 0.3333, 0.0, 0.3848], ["C", 0.1667, 0.1667, 0.3848], ["C", 0.3333, 0.5, 0.3848], ["C", 0.5, 0.8333, 0.3848], ["C", 0.5, 0.3333, 0.3848], ["C", 0.6667, 0.6667, 0.3848], ["C", 0.8333, 0.0, 0.3848], ["C", 0.6667, 0.1667, 0.3848], ["C", 0.8333, 0.5, 0.3848], ["C", 0.0, 0.8333, 0.3848], ["C", 0.0, 0.3333, 0.3848], ["H", 0.1667, 0.6667, 0.3602], ["H", 0.3333, 0.0, 0.3602], ["H", 0.1667, 0.1667, 0.3602], ["H", 0.3333, 0.5, 0.3602], ["H", 0.5, 0.8333, 0.3602], ["H", 0.5, 0.3333, 0.3602], ["H", 0.6667, 0.6667, 0.3602], ["H", 0.8333, 0.0, 0.3602], ["H", 0.6667, 0.1667, 0.3602], ["H", 0.8333, 0.5, 0.3602], ["H", 0.0, 0.8333, 0.3602], ["H", 0.0, 0.3333, 0.3602], ["Si", 0.0073, 0.5024, 0.9981], ["Si", 0.1674, 0.8375, 0.0006], ["Si", 0.0008, 0.9997, 0.0009], ["Si", 0.164, 0.332, 0.0007], ["Si", 0.337, 0.669, 0.0008], ["Si", 0.333, 0.169, 0.0002], ["Si", 0.5036, 0.5009, 0.0002], ["Si", 0.6656, 0.8341, 0.0004], ["Si", 0.5005, 0.0006, 0.9993], ["Si", 0.6664, 0.3296, 0.9985], ["Si", 0.8344, 0.6685, 0.0002], ["Si", 0.833, 0.1662, 0.0003], ["C", 0.1697, 0.6704, 0.0139], ["C", 0.3357, 0.0033, 0.0142], ["C", 0.1668, 0.1674, 0.0149], ["C", 0.3341, 0.4993, 0.0138], ["C", 0.5007, 0.8355, 0.0147], ["C", 0.5017, 0.3338, 0.0138], ["C", 0.6667, 0.6676, 0.0149], ["C", 0.8338, 0.9996, 0.0144], ["C", 0.6666, 0.1657, 0.0142], ["C", 0.8354, 0.4991, 0.0121], ["C", 0.0003, 0.8338, 0.0151], ["C", 0.9994, 0.3339, 0.0147], ["Si", 0.167, 0.6673, 0.0577], ["Si", 0.3341, 0.0007, 0.0578], ["Si", 0.1666, 0.1667, 0.0582], ["Si", 0.3334, 0.4996, 0.0578], ["Si", 0.5, 0.834, 0.058], ["Si", 0.5004, 0.3332, 0.0577], ["Si", 0.6664, 0.6668, 0.0581], ["Si", 0.8334, 0.9997, 0.0579], ["Si", 0.6665, 0.1664, 0.0577], ["Si", 0.8337, 0.4992, 0.0569], ["Si", 0.9999, 0.8334, 0.0582], ["Si", 0.9996, 0.3335, 0.0579], ["C", 0.1667, 0.5, 0.0724], ["C", 0.3333, 0.8333, 0.0724], ["C", 0.1667, 1.0, 0.0724], ["C", 0.3333, 0.3333, 0.0724], ["C", 0.5, 0.6667, 0.0724], ["C", 0.5, 0.1667, 0.0724], ["C", 0.6667, 0.5, 0.0724], ["C", 0.8333, 0.8333, 0.0724], ["C", 0.6667, 1.0, 0.0724], ["C", 0.8333, 0.3333, 0.0724], ["C", 0.0, 0.6667, 0.0724], ["C", 0.0, 0.1667, 0.0724], ["Si", 0.1667, 0.5, 0.116], ["Si", 0.3333, 0.8333, 0.116], ["Si", 0.1667, 1.0, 0.116], ["Si", 0.3333, 0.3333, 0.116], ["Si", 0.5, 0.6667, 0.116], ["Si", 0.5, 0.1667, 0.116], ["Si", 0.6667, 0.5, 0.116], ["Si", 0.8333, 0.8333, 0.116], ["Si", 0.6667, 1.0, 0.116], ["Si", 0.8333, 0.3333, 0.116], ["Si", 0.0, 0.6667, 0.116], ["Si", 0.0, 0.1667, 0.116], ["C", 0.1667, 0.6667, 0.1306], ["C", 0.3333, 0.0, 0.1306], ["C", 0.1667, 0.1667, 0.1306], ["C", 0.3333, 0.5, 0.1306], ["C", 0.5, 0.8333, 0.1306], ["C", 0.5, 0.3333, 0.1306], ["C", 0.6667, 0.6667, 0.1306], ["C", 0.8333, 0.0, 0.1306], ["C", 0.6667, 0.1667, 0.1306], ["C", 0.8333, 0.5, 0.1306], ["C", 0.0, 0.8333, 0.1306], ["C", 0.0, 0.3333, 0.1306], ["Si", 0.1667, 0.6667, 0.1741], ["Si", 0.3333, 0.0, 0.1741], ["Si", 0.1667, 0.1667, 0.1741], ["Si", 0.3333, 0.5, 0.1741], ["Si", 0.5, 0.8333, 0.1741], ["Si", 0.5, 0.3333, 0.1741], ["Si", 0.6667, 0.6667, 0.1741], ["Si", 0.8333, 0.0, 0.1741], ["Si", 0.6667, 0.1667, 0.1741], ["Si", 0.8333, 0.5, 0.1741], ["Si", 0.0, 0.8333, 0.1741], ["Si", 0.0, 0.3333, 0.1741], ["C", 1.0, 0.5, 0.1884], ["C", 0.1667, 0.8333, 0.1884], ["C", 0.0, 0.0, 0.1884], ["C", 0.1667, 0.3333, 0.1884], ["C", 0.3333, 0.6667, 0.1884], ["C", 0.3333, 0.1667, 0.1884], ["C", 0.5, 0.5, 0.1884], ["C", 0.6667, 0.8333, 0.1884], ["C", 0.5, 1.0, 0.1884], ["C", 0.6667, 0.3333, 0.1884], ["C", 0.8333, 0.6667, 0.1884], ["C", 0.8333, 0.1667, 0.1884], ["Si", 1.0, 0.5, 0.2321], ["Si", 0.1667, 0.8333, 0.2321], ["Si", 0.0, 0.0, 0.2321], ["Si", 0.1667, 0.3333, 0.2321], ["Si", 0.3333, 0.6667, 0.2321], ["Si", 0.3333, 0.1667, 0.2321], ["Si", 0.5, 0.5, 0.2321], ["Si", 0.6667, 0.8333, 0.2321], ["Si", 0.5, 1.0, 0.2321], ["Si", 0.6667, 0.3333, 0.2321], ["Si", 0.8333, 0.6667, 0.2321], ["Si", 0.8333, 0.1667, 0.2321], ["C", 0.1667, 0.6667, 0.2466], ["C", 0.3333, 0.0, 0.2466], ["C", 0.1667, 0.1667, 0.2466], ["C", 0.3333, 0.5, 0.2466], ["C", 0.5, 0.8333, 0.2466], ["C", 0.5, 0.3333, 0.2466], ["C", 0.6667, 0.6667, 0.2466], ["C", 0.8333, 0.0, 0.2466], ["C", 0.6667, 0.1667, 0.2466], ["C", 0.8333, 0.5, 0.2466], ["C", 0.0, 0.8333, 0.2466], ["C", 0.0, 0.3333, 0.2466], ["H", 0.1667, 0.6667, 0.2712], ["H", 0.3333, 0.0, 0.2712], ["H", 0.1667, 0.1667, 0.2712], ["H", 0.3333, 0.5, 0.2712], ["H", 0.5, 0.8333, 0.2712], ["H", 0.5, 0.3333, 0.2712], ["H", 0.6667, 0.6667, 0.2712], ["H", 0.8333, 0.0, 0.2712], ["H", 0.6667, 0.1667, 0.2712], ["H", 0.8333, 0.5, 0.2712], ["H", 0.0, 0.8333, 0.2712], ["H", 0.0, 0.3333, 0.2712], ["O", 0.2742, 0.7031, 0.909], ["Ti", 0.1224, 0.4833, 0.695], ["O", 0.6035, 0.5956, 0.7921], ["O", 0.1686, 0.8638, 0.9633], ["O", 0.3238, 0.1675, 0.669], ["O", 0.8477, 0.0266, 0.9019], ["Hf", 0.5971, 0.3008, 0.8269], ["Hf", 0.8286, 0.3209, 0.75], ["O", 0.509, 0.981, 0.6689], ["O", 0.5549, 0.823, 0.7906], ["O", 0.4979, 0.4878, 0.6695], ["O", 0.8894, 0.5308, 0.7403], ["O", 0.2196, 0.1136, 0.7386], ["O", 0.3852, 0.601, 0.8305], ["O", 0.6977, 0.1457, 0.7257], ["O", 0.3292, 0.4224, 0.9156], ["O", 0.7827, 0.9574, 0.7206], ["Ti", 0.5895, 0.1631, 0.9294], ["O", 0.8712, 0.2355, 0.848], ["Hf", 0.4104, 0.1246, 0.7552], ["O", 0.52, 0.5041, 0.9619], ["Hf", 0.0446, 0.9533, 0.7678], ["O", 0.764, 0.4358, 0.8547], ["O", 0.9982, 0.9792, 0.6697], ["O", 0.0004, 0.8659, 0.7228], ["O", 0.1215, 0.5636, 0.7888], ["O", 0.5008, 0.9965, 0.9609], ["Hf", 0.6807, 0.9749, 0.7605], ["O", 0.1168, 0.1093, 0.9115], ["O", 0.8298, 0.681, 0.9633], ["O", 0.1847, 0.8466, 0.67], ["O", 0.6305, 0.5104, 0.9073], ["Hf", 0.192, 0.5081, 0.933], ["O", 0.1534, 0.3322, 0.8238], ["O", 0.8841, 0.997, 0.845], ["O", 0.8176, 0.15, 0.6678], ["O", 0.1845, 0.0918, 0.852], ["Hf", 0.8225, 0.815, 0.698], ["O", 0.1592, 0.3606, 0.6706], ["O", 0.9807, 0.7659, 0.8564], ["O", 0.0119, 0.3726, 0.7265], ["Hf", 0.1869, 0.0128, 0.6971], ["Ti", 0.457, 0.3744, 0.9261], ["O", 0.0283, 0.3486, 0.9078], ["Ti", 0.3559, 0.8254, 0.6999], ["Hf", 0.6245, 0.4535, 0.696], ["O", 0.5919, 0.878, 0.8458], ["Hf", 0.7198, 0.0528, 0.8723], ["O", 0.1523, 0.3282, 0.9626], ["O", 0.5142, 0.8634, 0.7214], ["O", 0.0432, 0.5097, 0.9614], ["O", 0.521, 0.0351, 0.7761], ["Ti", 0.1788, 0.0085, 0.9387], ["O", 0.3229, 0.1716, 0.9618], ["Hf", 0.9806, 0.166, 0.9335], ["O", 0.12, 0.1219, 0.7956], ["O", 0.3464, 0.9831, 0.7166], ["O", 0.746, 0.2398, 0.9001], ["O", 0.719, 0.3823, 0.7868], ["O", 0.402, 0.1956, 0.7975], ["O", 0.5503, 0.9853, 0.9051], ["O", 0.2756, 0.8033, 0.8391], ["O", 0.7006, 0.6345, 0.7247], ["O", 0.8068, 0.6498, 0.6693], ["O", 0.3487, 0.6681, 0.9628], ["O", 0.455, 0.3471, 0.8445], ["O", 0.8485, 0.7779, 0.9029], ["Hf", 0.088, 0.6832, 0.76], ["O", 0.9293, 0.7301, 0.7792], ["O", 0.5676, 0.1105, 0.8411], ["O", 0.4618, 0.2018, 0.9123], ["O", 0.8287, 0.1836, 0.7813], ["O", 0.0133, 0.0111, 0.9625], ["Ti", 0.2781, 0.2326, 0.8265], ["O", 0.6807, 0.8461, 0.6685], ["Hf", 0.9518, 0.1436, 0.8128], ["Ti", 0.6807, 0.0191, 0.6931], ["O", 0.318, 0.6666, 0.6703], ["O", 0.9494, 0.5684, 0.8961], ["O", 0.206, 0.8954, 0.7715], ["O", 0.5584, 0.3255, 0.734], ["O", 0.1619, 0.9055, 0.9021], ["Ti", 0.903, 0.3902, 0.8789], ["O", 0.6485, 0.303, 0.9608], ["O", 0.8568, 0.9629, 0.779], ["O", 0.0013, 0.5003, 0.669], ["O", 0.6885, 0.6633, 0.8499], ["Ti", 0.4694, 0.8181, 0.9295], ["O", 0.0907, 0.5263, 0.8564], ["O", 0.6695, 0.3365, 0.6684], ["O", 0.5459, 0.7324, 0.9103], ["Hf", 0.4629, 0.9208, 0.8188], ["Ti", 0.5775, 0.6993, 0.8233], ["Hf", 0.1453, 0.737, 0.8769], ["O", 0.6536, 0.8285, 0.9626], ["Hf", 0.0005, 0.9577, 0.8778], ["O", 0.1989, 0.6715, 0.7218], ["Ti", 0.8005, 0.6188, 0.8739], ["Hf", 0.7361, 0.5657, 0.767], ["O", 0.8335, 0.1595, 0.9628], ["Ti", 0.1932, 0.5219, 0.8243], ["Hf", 0.692, 0.6921, 0.9346]]}, "definitions": "The barrier for holes is the channel's valence edge less the insulator's, and that for electrons is the insulator's conduction edge less the channel's. By our own rule, the glass's valence edge passes over one filled level for every 20 anions, which in oxides usually puts it 0.2 to 0.7 eV under the highest, and with nitrogen can put it further. Its conduction edge passes over up to as many empty levels that are spread over fewer than ten atoms.", "run_times": ["r²SCAN and HSE06 on the channel's crystal (8 atoms): 8 s on 16 vCPUs (Intel Xeon).", "melt, quench and vibrations of the glass with PET-MAD, 6 runs (105 atoms): 1,919 to 3,175 s each on 4 vCPUs (AMD EPYC).", "r²SCAN relaxation of the glass in the DFT code, 6 runs (105 atoms): 136 to 359 s each on 16 vCPUs (AMD EPYC).", "levels of the glass in the DFT code, once with HSE06 and twice with dielectric-dependent PBE0, 6 runs (105 atoms): 445 to 846 s each on 16 vCPUs (AMD EPYC, Intel Xeon).", "melt and quench of the insulator on the channel with PET-MAD, 10 runs (270 atoms): 903 to 2,953 s each on 16 vCPUs (AMD EPYC, Intel Xeon).", "r²SCAN relaxation of the stack in the DFT code, 10 runs (366 atoms): 216 to 554 s each on 16 vCPUs (AMD EPYC, Intel Xeon)."]}